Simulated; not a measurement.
{"step": "COH* → OH* + C*", "face": "D0₂₃-ZrAl₃(110)", "about": "Part of a network of reactions for the thermal atomic layer deposition of ZrAl3 on itself. The slab was cut from the crystal at rev-vdW-DF2's lattice (a = 4.007, c = 17.296 Å), and is 8.6 Å thick, with its lowest 57% of atoms held and Al outermost. In rev-vdW-DF2 it had the lowest surface energy of 26 endings of 5 low-index faces that aren't polar, each in its smallest cell, at chemical potentials midway between those of the film's equilibria with its two neighbouring solids. In rev-vdW-DF2's tests of this slab with Cl, CO and an adatom, a finer k-mesh than the energies' moved an energy of adsorption by up to 0.03 eV (1.9%), a wider cell (where the site was the same) by 0.01 eV (0.7%), and more held layers by 0.05 eV (3.6%), where the percentages are of those energies' mean size. The film is taken to be this form of the crystal, though it may grow in another, or be amorphous.", "method": "Plane-wave PAW DFT in our DFT code. rev-vdW-DF2 made the structures and vibrations, from starts that learned potentials proposed, and r²SCAN+rVV10, optB88-vdW and RPBE are single points on those structures. optB88-vdW is close kin to rev-vdW-DF2, so their agreement shows little, and RPBE has no dispersion, so it binds large fragments too weakly. A star marks what is adsorbed. Each fragment is alone in its cell on a clean face, where a film that grows is crowded and rough. Energies are electronic, with no zero-point energy unless they say so. The slab is Al66Zr18, with its lowest 48 atoms held, in a cell of 1.47 nm² by 25 Å, with a dipole correction. Its k-mesh is 2×2 shifted for structures and 3×3 shifted for energies, which are extrapolated from a Gaussian smearing of 0.2 eV. Each energy had a search for lower electronic states. rev-vdW-DF2's also tested for a magnet, and the other methods have spin only where it found one. Wavenumbers are with the slab held still, so by the reduced mass the stretch of a bond to one of its atoms is too low, by up to about half where that atom is much the lighter. Reactants and products are each at their lowest found, and apart, from runs that aren't among those timed here. Atoms count as bonded within 1.22 times the sum of their covalent radii plus 0.1 Å, and hollows of different stacking aren't told apart.", "search": "The learned potential PET-MAD began 18 scans and 40 guesses with the bonds half made, and refined the lowest, which it also tried at 24 other places. Another learned potential climbed from 32 copies of the lowest tops. DFT tried 1 of the lowest paths, and a lower one may exist. Moves between sites and conformers are taken to be faster than the step. One calculator jumped between all these structures, which is the likely cause of any warning on its trajectory's energy.", "known_errors": ["Against 15 barriers of small molecules on Ru, Rh, Ir and NiAl, derived from measurements (three are those of functionals that match molecular beams, one of them RPBE), the mean absolute error was 0.41 eV (46% of the mean size) in rev-vdW-DF2, 0.50 (55%) in r²SCAN+rVV10, 0.35 (39%) in optB88-vdW and 0.16 (18%) in RPBE. On average rev-vdW-DF2 put the 7 from the gas 0.56 eV (77%) too low, the 5 splittings on the surface 0.29 eV (31%) too low and the 3 recombinations 0.28 eV (22%) too high. In rev-vdW-DF2, 29 differences between them of over 0.2 eV (0.87 on average) were 58% off, and 86% had the right sign. So rev-vdW-DF2 missed our pass mark (0.2 eV and 25%, with differences under 50% off and 85% right in sign). RPBE met it. Trends between faces are barely tested. No measured case had a halogen, a precursor or a large ligand, or was on Mo or a silicide.", "A random 162 steps were searched again on PET-MAD alone, about three times as hard and from another seed. In rev-vdW-DF2 its top was over 0.1 eV lower (about 14% of a typical barrier) in 24, and that much higher in 11. Only 10 of the lower ones were converged saddles that lead to the products, and those were at most 0.5 eV lower.", "As a test of the program alone, VASP made r²SCAN+rVV10 single points on the same structures for 1099 steps of smaller fragments without spin. Its barriers differed from our DFT code's by a mean 0.004 eV (0.6% of their mean size), and by at most 0.03."], "outcome": "The top is a saddle that was converged on DFT's forces, with a negative curvature along its mode. DFT relaxations from its two sides gave the structures before and after it. Those could stop at 0.05 eV/Å, so either may be a shelf and no true minimum.", "top_above_the_reactants_eV": {"rev-vdW-DF2": 0.0, "r²SCAN+rVV10": -0.1, "optB88-vdW": -0.07, "RPBE": -0.04, "range": "0.10 eV, of values near zero (0.10 eV without RPBE)"}, "reaction_energy_eV": {"rev-vdW-DF2": -2.01, "r²SCAN+rVV10": -2.21, "optB88-vdW": -2.12, "RPBE": -1.98, "range": "0.23 eV, 11% of their mean size (0.20 eV without RPBE)", "signs": "agree"}, "rates": {"about": "By transition-state theory, at kT/h over the highest in free energy of the top and the two sides, with no tunnelling, diffusion or count of equivalent paths. Where two fragments meet, a constant is per site, and is to be multiplied by both coverages. The adsorbate's atoms vibrate harmonically on a rigid slab, with imaginary modes and those under 50 cm⁻¹ raised to that, which understates the entropy of what is loosely bound.", "°C": [200, 300, 400], "forward": "In every method its free energy only falls, so it's at the theory's ceiling of kT/h, about 1e13 per s.", "backward": {"rev-vdW-DF2_zero_point_change_to_the_top_eV": -0.02, "rev-vdW-DF2_prefactor_over_the_top_at_300_°C_per_s": "8.7e+12", "log10_rate_constant_per_s": {"rev-vdW-DF2": [-8.7, -4.9, -2.2], "r²SCAN+rVV10": [-10.8, -6.7, -3.7], "optB88-vdW": [-9.9, -5.9, -3.0], "RPBE": [-8.4, -4.7, -2.0], "range": [2.4, 2.0, 1.7], "range_without_RPBE": [2.1, 1.8, 1.5]}}}, "in_rev-vdW-DF2": {"apart": {"COH*": "C to 3 Al and 1 Zr; O to 1 Al", "C*": "C to 2 Al and 2 Zr", "OH*": "O to 2 Al"}, "along_the_path": {"before": {"eV_against_the_top_on_the_structures_mesh": -0.01, "parting_C1–O2_Å": 1.61, "bonded": "C to 2 Al and 2 Zr; O to 1 Al"}, "top": {"eV_against_the_top_on_the_structures_mesh": 0.0, "parting_C1–O2_Å": 1.76, "bonded": "C to 2 Al and 2 Zr; O to 1 Al"}, "after": {"eV_against_the_top_on_the_structures_mesh": -1.96, "parting_C1–O2_Å": 3.46, "bonded": "C to 2 Al and 2 Zr; O to 2 Al"}}, "at_the_top": {"bonds_to_the_slab_Å": {"C1–Al(s)": [1.88, 1.92], "C1–Zr(s)": [2.4, 2.42], "O2–Al(s)": [1.89]}, "own_bonds_Å": {"C1–O2": 1.76, "O2–H3": 0.98}, "bader_charge_e": -2.3, "bader_charges_e": {"C1": -1.73, "O2": -1.11, "H3": 0.55}, "work_function_eV": {"clean": 4.21, "with_it": 4.16}, "d_band_centre_of_the_bonded_atoms_when_clean_eV": 1.24, "largest_move_of_a_slab_atom_Å": 0.51, "wavenumbers_cm-1": "218i 114 235 303 431 659 820 864 3597", "structure_Å": "C1 0.00 0.00 0.17; O2 0.61 0.64 1.69; H3 1.14 -0.09 2.06; Zr(s) 1.38 -1.28 -1.33; Zr(s) -1.32 1.38 -1.31; Al(s) 1.32 1.40 0.11; Al(s) -1.34 -1.32 0.11"}}, "notes": ["In r²SCAN+rVV10, optB88-vdW, RPBE the top lies below the reactants or the products, so the barrier is only the rise to the higher of those."], "run_times": ["a search for a fragment's poses with the learned potential PET-MAD (87 atoms): 204 s on 16 vCPUs (AMD EPYC).", "a search for a step's saddles with the learned potential PET-MAD (87 atoms): 775 s on 16 vCPUs (Intel Xeon).", "rev-vdW-DF2 search for a saddle and its ends in our DFT code, with the learned potential PET-MAD choosing the steps (87 atoms): 321 s on 16 vCPUs (AMD EPYC).", "rev-vdW-DF2 relaxation of a slab in our DFT code (84 atoms): 34 s on 16 vCPUs (Intel Xeon).", "rev-vdW-DF2 single point on a slab in our DFT code, with a search for lower electronic states, 3 runs (84 to 87 atoms): 63 to 272 s each on 16 vCPUs (AMD EPYC, Intel Xeon).", "r²SCAN+rVV10 single point on a slab in our DFT code, with a search for lower electronic states, 2 runs (84 to 87 atoms): 99 to 391 s each on 16 vCPUs (AMD EPYC, Intel Xeon).", "optB88-vdW single point on a slab in our DFT code, with a search for lower electronic states, 2 runs (84 to 87 atoms): 44 to 56 s each on 16 vCPUs (AMD EPYC).", "RPBE single point on a slab in our DFT code, with a search for lower electronic states, 2 runs (84 to 87 atoms): 31 to 65 s each on 16 vCPUs (AMD EPYC, Intel Xeon).", "searches for saddles and their ends with a learned potential, and not DFT (87 atoms): 30 s on one shared H100.", "rev-vdW-DF2 force constants of an adsorbate by finite differences in our DFT code (87 atoms): 205 s on 16 vCPUs (AMD EPYC)."]}